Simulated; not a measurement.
{"formula": "Y3InO6", "space_group": "R-3", "property": "point defect", "of": {"defect": "Sn on In's site", "site": ["In", "3a", 0, 0, 0]}, "method": {"name": "HSE06 supercell at one k-point, with the atoms held where r²SCAN left them after a search in PBEsol, and corrected for its size", "program": "VASP 6.6.1, with our DFT code for the band gap and the permittivities, and pydefect 0.10.1 for the correction", "known_error": "Twenty donors' levels were 0.13 eV from measured ones on average, but the eight deeper than 0.1 eV were 0.3 off and the worst 1.2."}, "notes": ["Charges from +1 to −1 were calculated, in a supercell of 60 atoms whose images lie 9.5 Å apart. There, at one mean-value k-point, away from Γ, VASP relaxed twelve defect structures with PBEsol, and then, with r²SCAN, the best at each charge that the defect held. A relaxation stops, often at its first step in the second functional, once it is predicted to gain under 4 meV more in the first or 8 meV in the second, and that gain is counted. One that runs out of steps may have up to 50 meV left. The size correction (after Kumagai and Oba) uses a static permittivity of 10.5 to 12.1 by axis. Of two sites it is on the one that is lowest at a charge of +1, by 0.20 eV in PBEsol. Its other charges were started only there, and on another site its levels may differ.", "Only the nearest neighbours are listed, so longer bonds may be left out.", "The remaining notes are on the crystal's structure and ground state.", "The gap in r²SCAN is typically 20 to 30% too narrow, by our tests."], "caution": "Some of these results are doubtful; see the notes after them.", "values": {"host_band_gap_eV": 5.2, "stable_charges": null, "transition_levels": [{"charges": "+1/-1", "above_valence_band_eV": null, "below_conduction_band_eV": null}]}, "structure": {"cell": {"a": 9.52, "c": 11.063}, "sites": [["Y", "18f", 0.0407, 0.2665, 0.2065], ["In", "3a", 0, 0, 0], ["In", "3b", 0, 0, 0.5], ["O", "18f", 0.0267, 0.2136, 0.4028], ["O", "18f", 0.028, 0.1872, 0.8752]], "relaxed_in": "r²SCAN", "starting_structure": "a calculated one from the Alexandria database"}, "ground_state": {"method": "r²SCAN", "program": "our DFT code", "energy_above_hull_meV_per_atom": 9, "magnetic_order": "none"}, "notes_on_the_results": {"notes": ["VASP then ran HSE06 on three of the defect's structures and on the perfect cell, with the atoms held. Those are the states that were stable in r²SCAN or might become so, and the hybrid hasn't tested any other charge. The valence-band top is the perfect cell's highest level, moved by r²SCAN's step from its k-point to the true top, and the gap of 5.2 eV is HSE06's by our DFT code.", "As the Fermi level rises through the gap, the defect's charge seems to go from +1 to −1. (+1/−1) isn't settled: at a charge of 0, the study in r²SCAN, with self-interaction taken out, traps its electron, and the hybrid binds it less than that study does, and by under 0.6 eV if at all, on a structure from that study. Whatever that state's energy, the charges +1 and −1 cross 4.71 eV above the valence-band top and 0.49 eV below the conduction-band bottom, so the donor level is at least that deep. The charge of −1 may not be stable at all, since the state at a charge of 0 may lie lower.", "Counting from the valence-band top, the study from r²SCAN's energies, in the same gap, has (+1/0) at 4.61 eV; (0/−1) at 4.79 eV. That study's energy at a charge of 0 isn't plain r²SCAN's, whose self-interaction tends to spread a carrier. The trapped electron's energy is taken from its orbital, as calculated in the same structure without that carrier. Not all of that study's levels are settled.", "At a charge of +1, it has 6 O at 2.08 Å, where In had 6 O at 2.16 Å. At a charge of −1, it has 6 O at 2.25 to 2.55 Å, where In had 6 O at 2.16 Å.", "With self-interaction taken out, the study in r²SCAN traps an electron 0.59 eV from the conduction-band bottom, at a charge of 0. Methods can differ by half an eV or more on such a carrier, even on one structure.", "These further numbers aren't settled. A state at a charge of 0 isn't counted, since a carrier is bound less than in r²SCAN with its self-interaction taken out. If it is counted, then by HSE06's own states, at +1, 0 and −1, the metastable (+1/0) lies 0.06 eV below the conduction-band bottom.", "HSE06 often makes so wide a gap too narrow, by a few tenths of an eV or, in the widest, by over 2 eV, so levels may lie further from one edge or both than is given, and one just inside the true gap may be missed.", "The remaining notes are on the crystal's structure and ground state.", "Learned potentials relaxed some other structures of this formula and put them higher, and DFT didn't calculate them, so one may still be lower."]}, "run_times": {"this_property": ["Our DFT code, r²SCAN single point (20 atoms, 32 k-points): 5 s on 4 vCPUs (AMD EPYC 9R45).", "Our DFT code, HSE06 single point with band energies (20 atoms, 3×3×3 k-mesh, bands at 2 k-points): 82 s on 16 vCPUs (AMD EPYC).", "Our DFT code, r²SCAN single point with band energies (20 atoms, 81 k-points, bands at 4 k-points): 15 s on 4 vCPUs (Intel Xeon Platinum 8259CL).", "Our DFT code, r²SCAN DFPT Γ-point phonons, permittivity and Born charges with their ground state (20 atoms, 32 k-points, further k-points of its own for the field's response): 24 s on 16 vCPUs (AMD EPYC).", "pydefect, finite-size charge corrections, 16 runs: 2 to 3 s each on 4 vCPUs (AMD EPYC), summing to 35 s.", "Its runs, timed or not, include those on the perfect crystal, and the semilocal search for the defect's structures."]}}